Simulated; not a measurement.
{"formula": "GeSe2", "space_group": "I-42d", "property": "a dopant's or impurity's charge states, levels and formation energy", "of": {"defect": "interstitial As"}, "series": ["Guests between the atoms in GeSe2 (I-42d)", "As between the atoms in different crystals"], "results": {"r²SCAN+rVV10": {"method": {"name": "r²SCAN+rVV10 supercell at one k-point, searched from several starting structures in PBEsol, corrected for its size, and set against HSE06's band edges", "program": "VASP 6.6.1 for the supercells and the alignment of the band edges, and our DFT code for the host's permittivities, gap in HSE06 and competing phases, with our own scripts for the search, the relaxations and the size correction", "known_error": "As it's run here, against 10 measured levels of interstitials (all in Si or Ge), this method was 0.08 eV off on average, or 7% of the gap (18% at worst), where guessing mid-gap is 27% off. Any that it didn't find in the gap (2) count as at its edge. That passed our mark. The tests of the method as it's run here weren't blind: the calculation, and our rules for which values count, were refined after results on those cases had been seen, though nothing was fitted to them. Formation energies were checked only for 8 interstitial 3d metals in Si, and were 0.43 eV (16%) from measured ones on average, and mostly too low.", "formation_energies": "They are VASP's, and aren't shifted to our DFT code's, since no repeat in that code gave one. Only one of the host's elements is set by our DFT code's formation energy of the host. VASP's PAW files here are lighter, and on 247 binary compounds such files' formation energies differed from our DFT code's by 2% on average, but by up to 0.6 eV an ion in oxides."}, "values": {"stable_charges": null, "transition_levels": null, "formation_energy_with_fermi_level_at_valence_band_top_eV": null, "formation_energy_with_fermi_level_in_mid_gap_eV": null}}, "HSE06": {"method": {"name": "HSE06 supercell at one k-point, with the atoms relaxed from where r²SCAN+rVV10 left them after a search in PBEsol, and corrected for its size", "program": "Our DFT code, after the semilocal runs in VASP 6.6.1, with our own scripts for the search, the relaxations and the size correction", "known_error": "As it's run here, against 9 measured levels of interstitials (all in Si or Ge), this method was 0.13 eV off on average, or 12% of the gap (28% at worst), where guessing mid-gap is 26% off. Any that it didn't find in the gap (2) count as at its edge. That missed our pass mark, since it lacked over a fifth of the levels. It gave no value for 1 more. The tests of the method as it's run here weren't blind: the calculation, and our rules for which values count, were refined after results on those cases had been seen, though nothing was fitted to them."}, "values": {"stable_charges": null, "transition_levels": null}}, "DD-RSH-CAM": {"method": {"name": "DD-RSH-CAM supercell at one k-point, with the atoms relaxed from where r²SCAN+rVV10 left them after a search in PBEsol, and corrected for its size", "program": "Our DFT code, after the semilocal runs in VASP 6.6.1, with our own scripts for the search, the relaxations and the size correction", "known_error": "As it's run here, against 9 measured levels of interstitials (all in Si or Ge), this method was 0.23 eV off on average, or 20% of the gap (54% at worst), and mostly too high, where guessing mid-gap is 26% off. Any that it didn't find in the gap (2) count as at its edge. That missed our pass mark, since it lacked over a fifth of the levels. It gave no value for 1 more. The tests of the method as it's run here weren't blind: the calculation, and our rules for which values count, were refined after results on those cases had been seen, though nothing was fitted to them."}, "values": {"stable_charges": null, "transition_levels": null}}}, "explaining_quantities": {"about": "These are for the first supercell, and the charges that came out stable, except those whose energy is only an estimate. Each functional relaxes from the last one's structure, and stops once it's predicted to gain under 8 meV more (16 in r²SCAN, after its first step), so distances may be a few hundredths of an Å off its own minimum, or still the last one's. One k-point can split bonds that should be equal, by as much as 6% for a soft centre in a narrow gap, and so a splitting of that size doesn't show a real distortion. A guest's move off its site may be false too. Orbitals are Kohn–Sham ones at the supercell's one k-point, which misses the band edges, and count from that functional's own valence-band top with no correction for the cell's charge, so they aren't transition levels. The nearest atoms needn't all be bonded.", "host_band_edges_on_r²SCAN+rVV10's_structure_with_the_mean_potentials_aligned": {"r²SCAN+rVV10": {"valence_band_top_eV": 0.0, "conduction_band_bottom_eV": 1.8}, "HSE06": {"valence_band_top_eV": -0.28, "conduction_band_bottom_eV": 2.09}}, "r²SCAN+rVV10": {"moments_and_shares": "within VASP's atomic spheres", "by_charge": {"+3": {"is_settled": false, "nearest_atoms_Å": {"Se": [2.62, 2.63, 2.78, 2.79, 2.92, 2.94]}, "largest_move_of_a_host_atom_Å": 0.58, "the_cell's_moment_μB": 0, "highest_filled_orbital": {"percent_on_the_guest": 0}, "lowest_empty_orbital": {"eV": 1.42, "percent_on_the_guest": 30}}, "+1": {"is_settled": false, "nearest_atoms_Å": {"Se": [2.4, 2.64, 3.01], "Ge": [2.4]}, "largest_move_of_a_host_atom_Å": 0.87, "the_cell's_moment_μB": 0, "highest_filled_orbital": {"eV": -0.02, "percent_on_the_guest": 5}, "lowest_empty_orbital": {"eV": 1.62, "percent_on_the_guest": 21}}, "0": {"is_settled": false, "nearest_atoms_Å": {"Se": [2.37, 2.98, 3.32], "Ge": [2.44]}, "largest_move_of_a_host_atom_Å": 1.11, "the_cell's_moment_μB": 1, "moment_on_the_guest_μB": 0.35, "highest_filled_orbital": {"eV": 0.22, "percent_on_the_guest": 32}, "lowest_empty_orbital": {"eV": 1.23, "percent_on_the_guest": 44}}, "-1": {"is_settled": false, "nearest_atoms_Å": {"Ge": [2.43], "Se": [2.44, 2.58, 2.99]}, "largest_move_of_a_host_atom_Å": 1.14, "the_cell's_moment_μB": 0, "highest_filled_orbital": {"eV": 0.36, "percent_on_the_guest": 12}, "lowest_empty_orbital": {"eV": 1.97, "percent_on_the_guest": 3}}, "-2": {"is_settled": false, "nearest_atoms_Å": {"Ge": [2.43], "Se": [2.46, 2.56, 2.88]}, "largest_move_of_a_host_atom_Å": 1.04, "the_cell's_moment_μB": 1, "moment_on_the_guest_μB": 0.01, "highest_filled_orbital": {"eV": 1.08, "percent_on_the_guest": 1}, "lowest_empty_orbital": {"eV": 1.6, "percent_on_the_guest": 1}}}}, "HSE06": {"moments_and_shares": "Hirshfeld's and Voronoi's, in our DFT code", "by_charge": {"+3": {"is_settled": false, "nearest_atoms_Å": {"Se": [2.63, 2.64, 2.75, 2.75, 2.87, 2.89]}, "largest_move_of_a_host_atom_Å": 0.57, "the_cell's_moment_μB": 0, "highest_filled_orbital": {"eV": -0.2, "percent_on_the_guest": 0}, "lowest_empty_orbital": {"eV": 2.03, "percent_on_the_guest": 27}}, "+2": {"is_settled": false, "nearest_atoms_Å": {"Se": [2.61, 2.63, 2.68, 2.89, 3.19]}, "largest_move_of_a_host_atom_Å": 0.61, "the_cell's_moment_μB": 1, "moment_on_the_guest_μB": 0.59, "highest_filled_orbital": {"eV": 0.44, "percent_on_the_guest": 40}, "lowest_empty_orbital": {"eV": 1.87, "percent_on_the_guest": 44}}, "+1": {"is_settled": false, "nearest_atoms_Å": {"Se": [2.38, 2.59, 3.01], "Ge": [2.41]}, "largest_move_of_a_host_atom_Å": 0.87, "the_cell's_moment_μB": 0, "highest_filled_orbital": {"eV": -0.01, "percent_on_the_guest": 7}, "lowest_empty_orbital": {"eV": 2.26, "percent_on_the_guest": 21}}, "0": {"is_settled": false, "nearest_atoms_Å": {"Se": [2.37, 2.98, 3.32], "Ge": [2.44]}, "largest_move_of_a_host_atom_Å": 1.13, "the_cell's_moment_μB": 1, "moment_on_the_guest_μB": 0.62, "highest_filled_orbital": {"eV": 0.25, "percent_on_the_guest": 36}, "lowest_empty_orbital": {"eV": 1.77}}, "-1": {"is_settled": false, "nearest_atoms_Å": {"Se": [2.4, 2.52, 3.0], "Ge": [2.41]}, "largest_move_of_a_host_atom_Å": 1.15, "the_cell's_moment_μB": 0, "highest_filled_orbital": {"eV": 0.47, "percent_on_the_guest": 12}, "lowest_empty_orbital": {"eV": 2.6, "percent_on_the_guest": 4}}}}, "DD-RSH-CAM": {"moments_and_shares": "Hirshfeld's and Voronoi's, in our DFT code", "by_charge": {"+3": {"is_settled": false, "nearest_atoms_Å": {"Se": [2.63, 2.65, 2.77, 2.77, 2.88, 2.9]}, "largest_move_of_a_host_atom_Å": 0.57, "the_cell's_moment_μB": 0, "highest_filled_orbital": {"eV": -0.19, "percent_on_the_guest": 0}, "lowest_empty_orbital": {"eV": 2.38, "percent_on_the_guest": 29}}, "+2": {"is_settled": false, "nearest_atoms_Å": {"Se": [2.6, 2.63, 2.67, 2.89, 3.19]}, "largest_move_of_a_host_atom_Å": 0.61, "the_cell's_moment_μB": 1, "moment_on_the_guest_μB": 0.59, "highest_filled_orbital": {"eV": 0.46, "percent_on_the_guest": 40}, "lowest_empty_orbital": {"eV": 2.22, "percent_on_the_guest": 44}}, "+1": {"is_settled": false, "nearest_atoms_Å": {"Se": [2.38, 2.59, 3.03], "Ge": [2.41]}, "largest_move_of_a_host_atom_Å": 0.89, "the_cell's_moment_μB": 0, "highest_filled_orbital": {"eV": 0.01, "percent_on_the_guest": 7}, "lowest_empty_orbital": {"eV": 2.63, "percent_on_the_guest": 23}}, "0": {"is_settled": false, "nearest_atoms_Å": {"Se": [2.37, 2.99, 3.33], "Ge": [2.44]}, "largest_move_of_a_host_atom_Å": 1.13, "the_cell's_moment_μB": 1, "moment_on_the_guest_μB": 0.63, "highest_filled_orbital": {"eV": 0.27, "percent_on_the_guest": 37}, "lowest_empty_orbital": {"eV": 2.14, "percent_on_the_guest": 49}}, "-1": {"is_settled": false, "nearest_atoms_Å": {"Se": [2.4, 2.52, 3.01], "Ge": [2.42]}, "largest_move_of_a_host_atom_Å": 1.16, "the_cell's_moment_μB": 0, "highest_filled_orbital": {"eV": 0.55, "percent_on_the_guest": 12}, "lowest_empty_orbital": {"eV": 3.02, "percent_on_the_guest": 4}}, "-2": {"is_settled": false, "nearest_atoms_Å": {"Ge": [2.43], "Se": [2.44, 2.51, 2.9]}, "largest_move_of_a_host_atom_Å": 1.07, "the_cell's_moment_μB": 1, "moment_on_the_guest_μB": 0.01, "highest_filled_orbital": {"eV": 1.37, "percent_on_the_guest": 1}, "lowest_empty_orbital": {"eV": 2.6, "percent_on_the_guest": 1}}}}}, "structure": {"host": {"relaxed_in": "r²SCAN+rVV10", "relaxed_by": "our DFT code", "cell": {"a": 5.793, "c": 9.642}, "sites": [["Ge", "4a", 0, 0, 0], ["Se", "8d", 0.2477, 0.25, 0.125]], "starting_structure": "a calculated one from the Materials Project"}, "defect_in_r²SCAN+rVV10": {"supercell_vectors_Å": [[-11.586, 0.0, 0.0], [0.0, -11.586, 0.0], [-5.793, -5.793, 9.642]], "the_16_nearest_atoms_from_the_guest_by_charge_Å": {"+3, not settled": [["Se", -1.77, -1.86, 0.5], ["Se", 1.76, 1.89, 0.5], ["Se", 1.33, -1.43, -1.98], ["Se", -1.36, 1.42, -1.98], ["Se", -1.37, 1.31, 2.22], ["Se", 1.36, -1.34, 2.25], ["Ge", -0.03, -3.18, 1.5], ["Ge", -0.01, 3.19, 1.5], ["Ge", -0.01, -0.02, 3.75], ["Ge", 2.84, -3.01, -0.85], ["Ge", -2.87, 3.0, -0.87], ["Ge", 2.81, 0.09, -3.25], ["Ge", -2.85, -0.1, -3.25], ["Ge", 3.1, 3.14, -1.09], ["Ge", -3.12, -3.12, -1.07], ["Se", 4.3, -1.55, 0.28]], "+1, not settled": [["Se", 0.07, 2.35, 0.45], ["Ge", 2.17, -0.17, 1.01], ["Se", 0.21, -1.29, 2.29], ["Se", 0.57, -1.34, -2.63], ["Se", -2.76, -1.38, -0.02], ["Ge", 1.94, -2.84, -1.33], ["Ge", -1.19, 0.12, 3.65], ["Ge", 1.65, 3.29, -1.09], ["Se", -2.63, 1.54, 2.41], ["Se", -2.59, 1.69, -2.37], ["Se", 3.58, -1.69, -0.02], ["Se", 0.41, -4.08, -0.04], ["Se", 3.05, 1.7, -2.21], ["Se", 3.18, 1.52, 2.26], ["Ge", -4.12, 0.15, 1.18], ["Ge", -1.14, -2.73, -3.61]], "0, not settled": [["Se", -2.12, 0.1, -1.06], ["Ge", 0.79, 1.61, -1.65], ["Se", 2.13, 0.51, 2.02], ["Se", 1.91, -2.64, -0.66], ["Se", -1.29, -2.62, 1.74], ["Ge", -2.97, 1.64, 0.49], ["Se", -1.27, 3.01, 1.48], ["Se", 2.06, 0.29, -3.21], ["Se", 2.16, 3.28, -0.64], ["Ge", 3.53, 1.86, 0.64], ["Se", -0.96, -2.56, -3.06], ["Se", -0.89, 2.94, -2.74], ["Ge", -2.72, -1.15, 2.96], ["Se", -1.14, 0.27, 4.05], ["Ge", 0.49, -1.1, -4.27], ["Ge", 0.4, -4.06, -1.83]], "-1, not settled": [["Ge", 0.83, 1.41, -1.8], ["Se", -2.0, -0.27, -1.37], ["Se", -0.92, 2.14, 1.1], ["Se", 2.15, 0.4, 2.04], ["Ge", -2.89, 1.23, 0.21], ["Se", -1.24, -2.76, 1.54], ["Se", 1.82, -2.87, -0.72], ["Se", 2.21, 3.1, -0.79], ["Se", 2.09, 0.07, -3.33], ["Ge", 3.52, 1.7, 0.56], ["Se", -0.87, 2.72, -2.9], ["Se", -1.13, 0.05, 3.98], ["Ge", -2.67, -1.39, 2.85], ["Se", -0.93, -2.85, -3.24], ["Se", -4.22, 0.04, 1.79], ["Ge", 0.56, -1.36, -4.42]], "-2, not settled": [["Ge", 0.74, 1.38, -1.85], ["Se", -2.03, -0.35, -1.36], ["Se", -0.98, 2.1, 1.07], ["Se", 2.02, 0.58, 1.98], ["Ge", -2.94, 1.15, 0.18], ["Se", -1.31, -2.88, 1.49], ["Se", 1.84, -2.99, -0.75], ["Ge", 3.41, 1.69, 0.47], ["Se", 1.97, -0.04, -3.35], ["Se", 2.16, 3.08, -0.96], ["Se", -1.19, -0.09, 3.92], ["Se", -0.95, 2.67, -2.98], ["Ge", -2.75, -1.48, 2.77], ["Ge", 3.32, -1.58, 2.52], ["Se", -1.01, -2.95, -3.24], ["Se", -4.31, -0.04, 1.74]]}}}, "notes": {"on all the methods": ["Charges from +3 to −3 were calculated, in a supercell of 48 atoms whose images lie 11.6 Å apart. There, at one mean-value k-point, away from Γ, VASP relaxed 42 defect structures with PBEsol, and then, with r²SCAN+rVV10, the best at each charge that the defect held. A relaxation stops, often at its first step in the second functional, once it is predicted to gain under 4 meV more in the first or 8 meV in the second (16 after its first step), and that gain is counted. One that runs out of steps may have up to 50 meV left. The size correction (after Kumagai and Oba) uses a static permittivity of 9.4 to 10.5 by axis.", "Only its likeliest places were calculated, so a lower one may have been missed.", "A guest that takes a host atom's site, and leaves that atom between the others, can count as this defect too, but the search often misses such forms. The values aren't compared with those of the two as separate defects, which may cost less.", "Only the nearest neighbours are listed, so longer bonds may be left out.", "Every value leaves out spin–orbit coupling, which in r²SCAN+rVV10 narrows the host's gap by 0.06 eV (4%).", "The host was relaxed with its symmetry kept. On a coarser k-mesh that both codes took, VASP's gap with the supercell's PAW files differs from our DFT code's in HSE06 by +0.000 eV (+0.0%), and in DD-RSH-CAM by −0.019 eV (−0.7%).", "DD-RSH-CAM's share of exact exchange comes from the electronic permittivity in r²SCAN, and wasn't made self-consistent. Fitted to the screening in the random-phase approximation on r²SCAN's bands, its inverse range is 1.19 Å⁻¹.", "The search can miss a lower structure. In the quickest 59 settled defects of a random sample, twelve further random starting structures at each charge that they held lowered the least energy at some Fermi level by over 0.1 eV in 8, in r²SCAN's first supercell, and by up to 1.3 eV (26% of that gap). This record's search had no such random structures.", "To scale any error here, 0.1 eV is 4.2% of this crystal's gap in HSE06. The tests and other runs of ours that the methods' notes cite mostly used earlier builds of the programs."], "on r²SCAN+rVV10": ["The band edges are HSE06's, by our DFT code, 2.4 eV apart, with the top placed by VASP. Aligned by the mean electrostatic potential, HSE06's valence-band top lies 0.28 eV below r²SCAN+rVV10's, and its conduction-band bottom 0.29 eV above r²SCAN+rVV10's, whose gap is 1.80 eV with the supercell's settings. Unless it is said below, a deep level stays put while those edges move, so its depth changes by that edge's shift.", "The defect's levels aren't settled, since at a charge of −3 a rearrangement reached the far half of the cell. Started from the same rearrangement, the perfect supercell gains nothing that matters in PBEsol, so the rearrangement is the defect's own, and reaches too far for this cell.", "The study goes on without counting those runs of the defect, so none of the numbers below is settled. That leaves no calculated state at a charge of −3, though one there may be stable. It may lie far lower, so any formation energy below may be far too high, and any charge beyond those that were calculated is a guess. As the Fermi level rises through the gap, the defect's charge goes from +3 to +1, then 0, then −1, then −2. (+3/+1) lies 0.42 eV above the valence-band top and 1.95 eV below the conduction-band bottom. It takes more than one electron at once, but there the charge +2 lies 0.01 eV higher, so near that a negative U isn't shown. (+1/0) lies 0.82 eV above the valence-band top and 1.56 eV below the conduction-band bottom. (0/−1) lies 1.23 eV above the valence-band top and 1.15 eV below the conduction-band bottom. (−1/−2) lies 2.30 eV above the valence-band top and 0.07 eV below the conduction-band bottom.", "At a charge of −2, with one unpaired electron and 70% of the atoms' spin on two Se and one Ge, it has 1 Ge at 2.43 Å and 3 Se at 2.46 to 2.88 Å, and 3 Se atoms have moved 0.8 to 1.0 Å off their sites. At a charge of −1, it has 1 Ge at 2.43 Å and 2 Se at 2.44 to 2.58 Å, and 2 Se atoms have moved 1.0 to 1.1 Å off their sites. At a charge of 0, with one unpaired electron and 62% of the atoms' spin on one As, it has 1 Se at 2.37 Å and 1 Ge at 2.44 Å, and one Se atom has moved 1.1 Å away from it. At a charge of +1, it has 1 Ge at 2.40 Å and 2 Se at 2.40 to 2.64 Å, and one Se atom has moved 0.9 Å away from it. At a charge of +3, it has 6 Se at 2.62 to 2.94 Å.", "Formation energy, not settled: 1.83 eV with the Fermi level in mid-gap (0.17 eV at the valence-band top and 0.61 eV at the conduction-band bottom), under the conditions of growth that favour the defect most, with a chemical potential, counted from the element at 0 K, of 0.00 eV for As, in equilibrium with elemental As.", "At a charge of −1 the defect can capture a hole from the valence-band top, which frees 1.23 eV. Its luminescence isn't settled, since its levels aren't, so these numbers are only for information. The atoms then move, by 9.9 amu^½ Å in mass-weighted distance, and give 0.55 eV to phonons, so the emission peaks at 0.68 eV. Of that relaxation, 0.04 eV is the correction for the cell's size, mostly for the ions' polarisation beyond it. The motion and its forces are only those within the cell. By the forces that set off that motion, the phonons' mean energy is 12 meV, and so the Huang–Rhys factor is 46. That makes the band 0.19 eV wide at half its height in the cold, and 0.40 eV at 300 K. The two states' parabolas cross 0.21 eV up, which is the classical barrier to capture without light. Any error in HSE06's gap passes into these energies.", "At a charge of −3 at least one starting structure didn't settle, or moved atoms too far out for this cell, and is left out. That near the conduction-band bottom, and at so high a charge, (−1/−2) may not lie in the gap at all, given the error of the correction for the cell's size. The search stops at a charge of +3, though the defect may have more electrons to lose. So a level may be missing, and the formation energy too high where the Fermi level is low.", "These further numbers aren't settled. A state at a charge of −3 isn't counted, since a rearrangement reached the far half of the cell. If it is counted, then by r²SCAN+rVV10's own states, at +3, +2, +1, 0, −1, −2 and −3, (−1/−3) lies 0.14 eV below the conduction-band bottom.", "The chemical potentials rest on energies at 0 K in r²SCAN+rVV10, by our DFT code, of the elements, the host and any competing phases, each relaxed within its symmetry and searched for lower magnetic states in small cells. Those phases were picked from lists of known and predicted crystals by earlier calculations and learned potentials' estimates, so one may have been missed. Unmeasured cells that seem to be only the host with a little of the guest weren't counted."], "on HSE06": ["The defect's levels aren't settled, since at a charge of −3 a rearrangement reached the far half of the cell. Started from the same rearrangement, the perfect supercell gains nothing that matters in PBEsol, so the rearrangement is the defect's own, and reaches too far for this cell. The study goes on without counting those runs of the defect, so none of the numbers below is settled. That leaves no calculated state at a charge of −3, though one there may be stable. It may lie far lower, so any formation energy below may be far too high, and any charge beyond those that were calculated is a guess.", "Our DFT code then relaxed the perfect cell and seven of the defect's structures in HSE06, on the same lattice but without dispersion forces. The perfect cell's atoms moved by up to 0.02 Å, which gained 0.05 eV, and the defect's structures were given the same moves beforehand. The valence-band top and the gap of 2.44 eV are HSE06's by our DFT code for the crystal's own cell, whose atoms were relaxed likewise, but on a k-mesh and with its symmetry kept. That widened the gap by 0.07 eV.", "At each structure's end our DFT code searched for a lower electronic state, with the net spin free. The atoms were held in that search, so it can miss a state that is lower only once they have moved. For the states that count it found none more than 0.03 eV lower.", "As the Fermi level rises through the gap, the defect's charge goes from +3 to +2, then +1, then 0, then −1. (+3/+2) lies 0.43 eV above the valence-band top and 2.02 eV below the conduction-band bottom. (+2/+1) lies 0.48 eV above the valence-band top and 1.96 eV below the conduction-band bottom. (+1/0) lies 0.88 eV above the valence-band top and 1.56 eV below the conduction-band bottom. (0/−1) lies 1.28 eV above the valence-band top and 1.17 eV below the conduction-band bottom.", "Counting from the valence-band top, the study from r²SCAN+rVV10's energies, in HSE06's gap of 2.38 eV on r²SCAN's structure, has (+3/+1) at 0.42 eV; (+1/0) at 0.82 eV; (0/−1) at 1.23 eV; (−1/−2) at 2.30 eV.", "At a charge of −1, it has 2 Se at 2.40 to 2.52 Å and 1 Ge at 2.41 Å, and 2 Se atoms have moved 1.0 to 1.1 Å off their sites. At a charge of 0, with one unpaired electron and 62% of the atoms' spin on one As, it has 1 Se at 2.37 Å and 1 Ge at 2.44 Å, and one Se atom has moved 1.1 Å away from it. At a charge of +1, it has 2 Se at 2.38 to 2.59 Å and 1 Ge at 2.41 Å, and one Se atom has moved 0.9 Å away from it. At a charge of +2, with one unpaired electron and 58% of the atoms' spin on one As, it has 4 Se at 2.61 to 2.89 Å. At a charge of +3, it has 6 Se at 2.63 to 2.89 Å.", "The defect's own relaxation in HSE06 gained 0.03 eV at +3, 0.04 eV at +2, 0.03 eV at +1, 0.03 eV at 0, 0.04 eV at −1 and 0.04 eV at −2.", "At a charge of −1 the defect can capture a hole from the valence-band top, which frees 1.28 eV. Its luminescence isn't settled, since its levels aren't, so these numbers are only for information. The atoms then move, by 9.8 amu^½ Å in mass-weighted distance, and give 0.62 eV to phonons, so the emission peaks at 0.66 eV. Of that relaxation, 0.04 eV is the correction for the cell's size, mostly for the ions' polarisation beyond it. The motion and its forces are only those within the cell. By the forces that set off that motion, the phonons' mean energy is 14 meV, and so the Huang–Rhys factor is 45. That makes the band 0.22 eV wide at half its height in the cold, and 0.43 eV at 300 K. The two states' parabolas cross 0.17 eV up, which is the classical barrier to capture without light. Any error in HSE06's gap passes into these energies.", "At a charge of −3 at least one starting structure didn't settle, or moved atoms too far out for this cell, and is left out. The search stops at a charge of +3, though the defect may have more electrons to lose. So a level may be missing where the Fermi level is low.", "These further numbers aren't settled. A state at a charge of −3 isn't counted, since a rearrangement reached the far half of the cell before the hybrid's own relaxation. If it is counted, then by HSE06's own states, at +3, +2, +1, 0, −1, −2 and −3, (−1/−3) lies 0.09 eV below the conduction-band bottom."], "on DD-RSH-CAM": ["The defect's levels aren't settled, since at a charge of −3 a rearrangement reached the far half of the cell. Started from the same rearrangement, the perfect supercell gains nothing that matters in PBEsol, so the rearrangement is the defect's own, and reaches too far for this cell. The study goes on without counting those runs of the defect, so none of the numbers below is settled. That leaves no calculated state at a charge of −3, though one there may be stable. It may lie far lower, so any formation energy below may be far too high, and any charge beyond those that were calculated is a guess.", "Our DFT code then relaxed the perfect cell and seven of the defect's structures in DD-RSH-CAM, on the same lattice but without dispersion forces. The perfect cell's atoms moved by up to 0.02 Å, which gained 0.07 eV, and the defect's structures were given the same moves beforehand. The valence-band top and the gap of 2.85 eV are DD-RSH-CAM's by our DFT code for the crystal's own cell, whose atoms were relaxed likewise, but on a k-mesh and with its symmetry kept. That widened the gap by 0.09 eV. DD-RSH-CAM's share of exact exchange falls from 100% at short range to 14% at long range, which is the inverse of the crystal's electronic permittivity, and is half way between at 0.4 Å.", "At each structure's end our DFT code searched for a lower electronic state, with the net spin free. The atoms were held in that search, so it can miss a state that is lower only once they have moved. For the states that count it found none more than 0.03 eV lower.", "As the Fermi level rises through the gap, the defect's charge goes from +3 to +2, then +1, then 0, then −1, then −2. (+3/+2) lies 0.60 eV above the valence-band top and 2.25 eV below the conduction-band bottom. (+2/+1) lies 0.70 eV above the valence-band top and 2.15 eV below the conduction-band bottom. (+1/0) lies 1.06 eV above the valence-band top and 1.79 eV below the conduction-band bottom. (0/−1) lies 1.55 eV above the valence-band top and 1.30 eV below the conduction-band bottom. (−1/−2) lies 2.72 eV above the valence-band top and 0.13 eV below the conduction-band bottom.", "Counting from the valence-band top, the study from r²SCAN+rVV10's energies, in HSE06's gap of 2.4 eV, has (+3/+1) at 0.42 eV; (+1/0) at 0.82 eV; (0/−1) at 1.23 eV; (−1/−2) at 2.30 eV. That puts (+3/+1) 1.95 eV, (+1/0) 1.56 eV, (0/−1) 1.15 eV and (−1/−2) 0.07 eV below HSE06's conduction-band bottom.", "At a charge of −2, with one unpaired electron and 65% of the atoms' spin on two Se and one Ge, it has 1 Ge at 2.43 Å and 3 Se at 2.44 to 2.90 Å, and 2 Se atoms have moved 1.0 to 1.1 Å off their sites. At a charge of −1, it has 2 Se at 2.40 to 2.52 Å and 1 Ge at 2.42 Å, and 2 Se atoms have moved 1.0 to 1.2 Å off their sites. At a charge of 0, with one unpaired electron and 63% of the atoms' spin on one As, it has 1 Se at 2.37 Å and 1 Ge at 2.44 Å, and one Se atom has moved 1.1 Å away from it. At a charge of +1, it has 2 Se at 2.38 to 2.59 Å and 1 Ge at 2.41 Å, and one Se atom has moved 0.9 Å away from it. At a charge of +2, with one unpaired electron and 58% of the atoms' spin on one As, it has 4 Se at 2.60 to 2.89 Å.", "The defect's own relaxation in DD-RSH-CAM gained 0.03 eV at +3, 0.04 eV at +2, 0.03 eV at +1, 0.03 eV at 0, 0.03 eV at −1 and 0.03 eV at −2.", "At a charge of −1 the defect can capture a hole from the valence-band top, which frees 1.55 eV. Its luminescence isn't settled, since its levels aren't, so these numbers are only for information. The atoms then move, by 9.7 amu^½ Å in mass-weighted distance, and give 0.66 eV to phonons, so the emission peaks at 0.89 eV. Of that relaxation, 0.04 eV is the correction for the cell's size, mostly for the ions' polarisation beyond it. The motion and its forces are only those within the cell. By the forces that set off that motion, the phonons' mean energy is 14 meV, and so the Huang–Rhys factor is 48. That makes the band 0.23 eV wide at half its height in the cold, and 0.44 eV at 300 K. The two states' parabolas cross 0.30 eV up, which is the classical barrier to capture without light. Any error in DD-RSH-CAM's gap passes into these energies.", "At a charge of −3 at least one starting structure didn't settle, or moved atoms too far out for this cell, and is left out. That near the conduction-band bottom, and at so high a charge, (−1/−2) may not lie in the gap at all, given the error of the correction for the cell's size. The search stops at a charge of +3, though the defect may have more electrons to lose. So a level may be missing where the Fermi level is low.", "These further numbers aren't settled. A state at a charge of −3 isn't counted, since a rearrangement reached the far half of the cell before the hybrid's own relaxation. If it is counted, then by DD-RSH-CAM's own states, at +3, +2, +1, 0, −1, −2 and −3, (−1/−3) lies 0.29 eV below the conduction-band bottom."]}, "run_times": ["HSE06 single point, with a search for lower states, in our DFT code, 2 runs (48 to 49 atoms): 146 to 321 s each on 8 vCPUs (AMD EPYC).", "HSE06 relaxation, with a search for lower states, in our DFT code, 8 runs (48 to 49 atoms): 101 to 1,112 s each on 8 vCPUs (AMD EPYC, Intel Xeon).", "HSE06 band edges of the host in our DFT code (6 atoms): 10 s on 16 vCPUs (AMD EPYC).", "HSE06 relaxation of the host's own cell in our DFT code (6 atoms): 11 s on 8 vCPUs (AMD EPYC).", "HSE06 band edges of the host in our DFT code (6 atoms): 81 s on 8 vCPUs (Intel Xeon).", "DD-RSH-CAM single point, with a search for lower states, in our DFT code, 2 runs (48 to 49 atoms): 196 to 411 s each on 8 vCPUs (AMD EPYC).", "DD-RSH-CAM relaxation, with a search for lower states, in our DFT code, 8 runs (48 to 49 atoms): 168 to 1,631 s each on 8 vCPUs (AMD EPYC, Intel Xeon).", "DD-RSH-CAM band edges of the host in our DFT code (6 atoms): 13 s on 16 vCPUs (AMD EPYC).", "DD-RSH-CAM relaxation of the host's own cell in our DFT code (6 atoms): 17 s on 8 vCPUs (AMD EPYC).", "DD-RSH-CAM band edges of the host in our DFT code (6 atoms): 32 s on 8 vCPUs (Intel Xeon)."]}